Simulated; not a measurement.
{"formula": "PdPtCu2", "space_group": "R3m", "property": "Bader charges", "method": {"name": "r²SCAN, with Bader's analysis of the density", "program": "our DFT code", "known_error": "In our tests on over 100 crystals, our DFT code's and VASP's mean charges of an element differed by 0.01 e in the median, and by about 0.3 e at most, in perchlorates, where our DFT code's match a calculation with all the electrons."}, "notes": ["A Bader charge is not an oxidation state: in a salt it's usually smaller, and in an alloy it also counts how the atoms share the space.", "Our own script averages the atoms' charges, and gives any maximum of the density on a bond between two like atoms of a non-metal or metalloid to those atoms.", "Electrons between the atoms, as in an electride, count as an atom's unless the density has a maximum there.", "The values leave out spin–orbit coupling."], "caution": "The crystal's structure or ground state is in some doubt; see the notes after the results.", "structure": {"cell": {"a": 2.707, "c": 25.546}, "sites": [["Pd", "3a", 0, 0, 0], ["Pt", "3a", 0, 0, 0.167], ["Cu", "3a", 0, 0, 0.416], ["Cu", "3a", 0, 0, 0.5844]], "relaxed_in": "r²SCAN", "starting_structure": "a calculated one from the Alexandria database"}, "values": {"mean_charges_e": {"Pd": -0.22, "Pt": -0.33, "Cu": 0.27}, "mean_basin_volumes_Å3": {"Pd": 15.2, "Pt": 16.3, "Cu": 11.3}}, "ground_state": {"method": "r²SCAN", "program": "our DFT code", "energy_above_hull_meV_per_atom": 31, "magnetic_order": "none"}, "notes_on_the_results": {"notes": ["The remaining notes are on the crystal's structure and ground state.", "Another structure of this formula, one from Alexandria in space group Cmmm, lies 20 meV per atom below the crystal."]}, "run_times": {"this_property": ["Our DFT code, r²SCAN single point with Bader charges (4 atoms, 4,563 k-points): 79 s on 4 vCPUs (Intel Xeon)."]}}